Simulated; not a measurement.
{"fragment": "Rh(acac)(CO)2", "formula": "RhC7H7O4", "covered_by": "H*, 16 in the cell, or 10.2 a nm²", "abbreviations": {"acac": "acetylacetonate, C5H7O2"}, "face": "Rh(111)", "about": "Part of a network of reactions for the thermal atomic layer deposition of Rh on itself. The slab was cut from the crystal at rev-vdW-DF2's lattice (a = 3.811 Å), and is 6.6 Å thick, with its lowest 50% of atoms held. In rev-vdW-DF2's tests of this slab with Cl, CO and an adatom, a finer k-mesh than the energies' moved an energy of adsorption by up to 0.01 eV (0.6%), a wider cell (where the site was the same) by 0.04 eV (2.1%), and more held layers by 0.06 eV (3.0%), where the percentages are of those energies' mean size. The clean slab has no moment in rev-vdW-DF2, but r²SCAN+rVV10 has a magnetic state that is 3 meV an atom lower, which isn't used.", "method": "Plane-wave PAW DFT in our DFT code. rev-vdW-DF2 made the structures and vibrations, from starts that learned potentials proposed, and r²SCAN+rVV10, optB88-vdW and RPBE are single points on those structures. optB88-vdW is close kin to rev-vdW-DF2, so their agreement shows little. RPBE has no dispersion, so it binds large fragments too weakly, to the slab and to each other. A star marks what is adsorbed. Energies are electronic, with no zero-point energy unless they say so. PET-MAD ran with D3 dispersion. The slab is Rh100, with its lowest 50 atoms held, in a cell of 1.57 nm² by 25 Å, with a dipole correction. Its k-mesh is 2×2 shifted for structures and 3×3 for energies, which are extrapolated from a Gaussian smearing of 0.2 eV. Each energy had a search for lower electronic states. rev-vdW-DF2's also tested for a magnet, and the other methods have spin only where it found one. In a bond or a structure the slab's atoms are marked (s) and the layer's (l), and z is from the slab's highest atom under the layer alone. Atoms count as bonded within 1.22 times the sum of their covalent radii plus 0.1 Å, and hollows of different stacking aren't told apart. Wavenumbers are with the slab held still, so by the reduced mass the stretch of a bond to one of its atoms is too low, by up to about half where that atom is much the lighter. The layer is held still too, so the stretch of a heavy atom's bond to one of its light atoms can be several times too low. The layer's copies are spectators, and whatever the equation names is added to them. Every structure has that same count, which stay whole on the slab but are arranged anew, and its energy is taken against the layer alone, as its own search arranged it, which needn't be the lowest way. What is added can squeeze the spectators into the rest of a small cell, which can cost more than on a wide face at this coverage. Only a metal atom that is added, bare or in a complex, may bond to spectators, and not if one of its ligands is their like. Any other bond to one counts as another species, and so as another step. Whether such a layer would form, or last at a process's temperature, isn't tested here.", "the_layer_alone_in_rev-vdW-DF2": {"copies_by_their_bonds": {"H to 3 Rh": 16}}, "known_errors": ["Against 9 binding energies of H, O and small molecules on Ru, Rh and Ir, derived from measurements, the mean absolute error was 0.33 eV (29% of the mean size) in rev-vdW-DF2, 0.49 (43%) in r²SCAN+rVV10, 0.33 (29%) in optB88-vdW and 0.29 (25%) in RPBE. In rev-vdW-DF2, all of them were too strong. RPBE's error is mostly that of NH₃ and two alkanes, which it binds too weakly or not at all. In rev-vdW-DF2, 7 differences between them of over 0.2 eV (0.61 on average) were 25% off, and 100% had the right sign. So rev-vdW-DF2 missed our pass mark (0.2 eV and 25%, with differences under 50% off and 85% right in sign). Trends between faces are barely tested. No measured case had a halogen, a precursor or a large ligand, or was on Mo or a compound.", "In all 26 whole reactions that were checked against tabulated enthalpies (of metal halides, carbonyls and RuO₄), all four methods put the way from the gaseous precursor to the film too far uphill, by a mean 1.6 to 1.9 eV a molecule (47% to 57% of the mean size). Their spread doesn't show this error, and how it's shared among the steps is unknown.", "That check is of clean faces. Among spectators only two values were checked, water's binding among O on Ru and CO's barrier to burning among O on Rh (with 0.44 of a layer, against the measured 0.5), and the mean absolute error was 0.18 eV (20% of the mean size) in rev-vdW-DF2, 0.33 (37%) in r²SCAN+rVV10, 0.18 (21%) in optB88-vdW and 0.27 (30%) in RPBE. These are too few for a pass.", "A lower arrangement may exist. A fragment that is no step's reactant has seldom had such a start.", "Of 161 random states and tops on covered faces, a search twice as long from another seed found one lower by over 0.1 eV for 29 (18%), by 1.12 eV at most, and only a higher one for 25. It found one for 1 of the 2 that had none.", "In 14 random cases with no spin in the narrower cells, VASP's r²SCAN+rVV10 gave the saddles' heights over their two ends within 0.008 eV of this program's on average (1.0% of their mean size), and 0.04 eV at worst."], "search": "The learned potential PET-MAD relaxed 56 starts, and then 32 changes to the lowest. The starts brought the free molecule down onto the layer or into a hole in it, or took its poses from the clean face, so a lower form may lie behind a barrier. Another learned potential relaxed the lowest again. DFT relaxed 4 of the proposed structures.", "reaction": "Rh(acac)(CO)2(g) → Rh(acac)(CO)2*", "its_energy_eV": {"covered": {"rev-vdW-DF2": -2.91, "r²SCAN+rVV10": -3.52, "optB88-vdW": -2.96, "RPBE": -0.4, "range": "3.12 eV, 127% of their mean size (0.61 eV without RPBE)", "signs": "agree"}, "clean": {"rev-vdW-DF2": -3.27, "r²SCAN+rVV10": -3.95, "optB88-vdW": -3.27, "RPBE": -0.67}}, "rise_from_the_clean_face_eV": {"rev-vdW-DF2": 0.36, "r²SCAN+rVV10": 0.43, "optB88-vdW": 0.31, "RPBE": 0.27, "range": "0.16 eV, 47% of their mean size (0.12 eV without RPBE)", "signs": "agree"}, "entrance": "PET-MAD pressed the molecule through the layer onto the slab and lifted it off in several ways, and DFT relaxed only the highest point of the lowest one or two, with the height of its centre held and springs that keep its bonds from stretching far, which can raise it. A point whose layer then moved by over 0.8 Å is passed over, so the easiest way in may be lower. It lay 3.0 Å from the slab, and at -0.90 eV against the free molecule in rev-vdW-DF2. So no clear barrier over the gas was seen, but the potential may hide one further in.", "in_rev-vdW-DF2": {"bonded": "Rh to 3 Rh; C to 1 Rh (×3)", "bonded_on_the_clean_face": "Rh to 3 Rh; C to 1 Rh (×4); O to 1 Rh", "bonds_to_the_slab_Å": {"Rh1–Rh(s)": [2.53, 2.69, 2.8], "C8–Rh(s)": [2.27], "C16–Rh(s)": [1.95], "C18–Rh(s)": [1.95]}, "own_bonds_Å": {"C2–C6": 1.5, "Rh1–O7": 2.12, "C6–O7": 1.27, "C6–C8": 1.45, "C8–C10": 1.47, "C10–C11": 1.5, "Rh1–O15": 2.11, "C10–O15": 1.27, "Rh1–C16": 2.02, "C16–O17": 1.18, "Rh1–C18": 2.05, "C18–O19": 1.18}, "bader_charge_e": -0.21, "bader_charges_e": {"Rh1": 0.63, "C2": 0.01, "C6": 0.8, "O7": -1.08, "C8": -0.12, "C10": 0.8, "C11": 0.01, "O15": -1.08, "C16": 0.84, "O17": -1.08, "C18": 0.84, "O19": -1.08}, "work_function_eV": {"the_layer_alone": 5.46, "with_it": 4.98}, "wavenumbers_cm-1": "45 59 60 82 86 110 126 144 156 167 179 197 208 218 224 235 245 273 364 382 394 411 434 440 457 490 502 566 602 661 828 892 926 970 979 992 1003 1152 1199 1329 1337 1346 1398 1402 1421 1422 1460 1494 1809 1824 2932 2932 3002 3007 3034 3053 3058", "to_the_nearest_spectators_Å": ["H5–H(l) 2.43", "H13–H(l) 2.53", "H9–H(l) 2.71"], "structure_Å": "Rh1 0.00 0.00 2.12; C2 -4.07 -1.12 3.38; H3 -4.13 -0.86 4.45; H4 -5.02 -0.84 2.90; H5 -3.89 -2.20 3.29; C6 -2.91 -0.35 2.79; O7 -1.77 -0.90 2.85; C8 -3.14 1.01 2.35; H9 -4.16 1.37 2.57; C10 -2.13 2.00 2.77; C11 -2.62 3.28 3.39; H12 -2.81 3.07 4.46; H13 -3.55 3.62 2.93; H14 -1.85 4.05 3.32; O15 -0.89 1.77 2.85; C16 0.79 -1.86 2.02; O17 1.14 -2.55 2.90; C18 1.85 0.89 2.10; O19 2.44 1.27 3.04; Rh(s) 0.55 -1.68 0.09; Rh(s) -0.83 0.70 -0.17; Rh(s) 1.87 0.70 0.16; Rh(s) -3.44 0.70 0.12; H(l) -3.50 -2.43 0.91; H(l) -4.83 4.56 0.96; H(l) -6.16 2.21 0.96"}, "run_times": ["a search for a fragment's layers with the learned potential PET-MAD (137 atoms): 1,607 s on 16 vCPUs (AMD EPYC).", "anneals by molecular dynamics, and relaxations with a learned potential, and not DFT (116 atoms): 69 s on one shared H100.", "relaxations with a learned potential, and not DFT, 2 runs (116 to 135 atoms): 1 to 2 s each on one shared H100.", "rev-vdW-DF2 relaxation of a slab in our DFT code, 8 runs (116 to 135 atoms): 57 to 789 s each on 16 vCPUs (AMD EPYC).", "rev-vdW-DF2 single point on a slab in our DFT code, with a search for lower electronic states, 4 runs (116 to 135 atoms): 55 to 816 s each on 16 vCPUs (AMD EPYC).", "a search for a fragment's poses with the learned potential PET-MAD (119 atoms): 940 s on 16 vCPUs (AMD EPYC).", "a search for a fragment's poses among spectators with the learned potential PET-MAD, 2 runs (135 atoms): 1,061 to 1,438 s each on 16 vCPUs (AMD EPYC, Intel Xeon).", "r²SCAN+rVV10 single point on a slab in our DFT code, with a search for lower electronic states, 3 runs (116 to 135 atoms): 362 to 395 s each on 16 vCPUs (AMD EPYC).", "optB88-vdW single point on a slab in our DFT code, with a search for lower electronic states, 3 runs (116 to 135 atoms): 78 to 128 s each on 16 vCPUs (AMD EPYC).", "RPBE single point on a slab in our DFT code, with a search for lower electronic states, 3 runs (116 to 135 atoms): 70 to 100 s each on 16 vCPUs (AMD EPYC).", "a run of our DFT code that needed more memory, 2 runs (135 atoms): 799 to 1,412 s each on 16 vCPUs (AMD EPYC, Intel Xeon).", "rev-vdW-DF2 single point on a slab in our DFT code, with a search for lower electronic states, 2 runs (135 atoms): 393 to 478 s each on 32 vCPUs (AMD EPYC).", "rev-vdW-DF2 force constants of an adsorbate by finite differences in our DFT code, 4 runs (135 atoms): 932 to 1,325 s each on 16 vCPUs (AMD EPYC).", "rev-vdW-DF2 relaxation with a molecule's height held in our DFT code, with the learned potential PET-MAD choosing the steps (135 atoms): 372 s on 16 vCPUs (AMD EPYC)."]}